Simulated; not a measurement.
{"formula": "Rh2TiGa", "space_group": "Fm-3m", "property": "optical response and colour of a metal", "method": {"name": "r²SCAN", "program": "dft", "known_error": "In our tests on 21 metals, its reflectance near 633 nm missed the measured one by 4 percentage points in the median, but by 19 to 28 in copper, TiN and AuAl₂, and in an earlier test by 38 in VN."}, "notes": ["The spectrum is that of independent particles, without local fields or spin–orbit coupling. The free electrons' damping isn't calculated, but taken as 0.1 eV. The transitions between bands are smeared by 0.1 eV, and their lifetimes, which would smooth peaks and dips, are left out.", "A reflectance is a flat surface's at normal incidence, and the colour is that of its mirror reflection in daylight. They and ε are means over polarisations. The film is free-standing and has that mean ε, and the sunlight is AM1.5G. The sphere is far smaller than the wavelength, and a value for a range is a mean over photon energy. The dip is the lowest clear local minimum from 390 to 750 nm, and its place is only rough.", "The lowest plasmon is taken as the first energy at which ε₁ rises through zero with an ε₂ under 2, or under 5 if that zero is sharp. The strongest peak of energy loss can lie far higher. Over 8 eV ε₁ often grazes zero, so the plasmon can be many eV wide, and another zero could have counted. Its energy hasn't been tested against measurement."], "caution": "The crystal's structure or ground state is in some doubt; see the notes after the results.", "values": {"unscreened_plasma_energy_of_free_electrons_eV": 3.51, "lowest_plasmon_eV": 15.53, "interband_onset_eV": null, "reflectance_percent": {"450 nm": 47, "550 nm": 47, "633 nm": 48, "650 nm": 47}, "permittivity_at_633_nm": {"ε1": 19, "ε2": 18}, "dip_in_reflectance": {"wavelength_nm": 490, "reflectance_percent": 41}, "interband_ε2": {"0.5 eV": 18, "0.75 eV": 30, "1 eV": 31, "1.25 eV": 7.5, "1.5 eV": 5.3, "2 eV": 18, "3 eV": 27, "5 eV": 10}, "colour_CIELAB": {"L*": 74, "a*": 4, "b*": 0, "C*": 4}, "sunlight_absorbed_by_an_opaque_piece_percent": 52, "daylight_through_a_10_nm_film_percent": 24, "absorption_of_a_small_sphere_in_water_um2_per_um3": {"400 to 700 nm": 6.3, "700 to 1350 nm": 5.4}, "mean_interband_ε2_from_800_to_2500_nm": 20}, "structure": {"cell": {"a": 6.08}, "sites": [["Rh", "8c", 0.25, 0.25, 0.25], ["Ti", "4a", 0, 0, 0], ["Ga", "4b", 0.5, 0.5, 0.5]], "relaxed_in": "r²SCAN", "starting_structure": "a calculated one from the Open Quantum Materials Database"}, "ground_state": {"method": "r²SCAN", "program": "dft", "energy_above_hull_meV_per_atom": 36, "magnetic_order": "none"}, "notes_on_the_results": {"notes": ["The mean ε₁ first rises through zero at 0.54 eV, but with an ε₂ of 27 that is too damped to count as a plasmon. The lowest zero that is sharp, or has little loss, is the plasmon at 15.53 eV.", "Up to 8 eV, the mean ε₂ of the transitions between bands has local peaks of 40 at 0.9 eV, 19 at 2.1 eV and 38 at 3.5 eV. It is already over 1 at 0.3 eV, the lowest energy that is looked at, so no onset is given. A clear window, in which it stays under 1 just above the plasmon, is looked for only where the plasmon lies under 5 eV.", "Between 0.5 and 5 eV, a small sphere of it in water absorbs with its most prominent peak at 1.24 eV, where its cross-section for each volume is 15 μm² per μm³ and ε is −1.2 + 8.5i. By 5 eV that cross-section has risen further, to 48. The sphere's plasmon needs ε₁ near −3.5 and a small ε₂.", "The remaining notes are on the crystal's structure and ground state.", "The crystal lies 36 meV per atom above another structure of this formula, one from OQMD in space group I4/mmm."]}, "run_times": {"this_property": ["r²SCAN single point with independent-particle optics (4 atoms, 1,024 k-points, 65 bands, k·p interpolation between the k-points): 31 s on 4 vCPUs (AMD EPYC)."]}}